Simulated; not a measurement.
{"subject": "A step of wet etching: the Si–O bond of Si(OH)F₂–OSi(OH)₃, attacked in water by water, helped by NH₃, with 3 further water molecules", "context": "The cluster is a free molecule that stands for one site of SiO₂, with no lattice to hold it. The etchant is met in ammonia and the SC-1 clean. Clusters and etchants are crossed systematically, so this needn't be a workable etch, and one step's rate isn't a film's etch rate.", "cluster_smiles": "O[Si](O)(O)[O:2][Si:1](O)(F)F", "etchant_smiles": "[OH2:3].N", "numbered_atoms": "1 is the centre, 2 leaves it, and 3 or an atom like it attacks. Protons on N, O, S and halogens are free to move, so the names are of the starting forms.", "total_charge": 0, "method": {"search": "A learned potential (OrbMol-v2), with a correction for the solvent that we fitted to DFT, searched at random for the complexes, intermediates and saddles, with protons passing directly or by way of the other molecules. It kept only paths on which the named etchant breaks the named bond, though a water may bind the centre too, and which leave the cluster's other bonds whole. So an attack by another of the molecules, on another bond or on a capping group may be faster. Most of that search ran on a quicker network that we taught to copy the potential, which then refined the lowest. All structures are closed shells, so no path by way of radicals, or of the solid's own electrons and holes, was searched.", "structures_and_vibrations": "B3LYP-D4 in PySCF, in a C-PCM continuum of water with SMD's radii (but at least 2 Å for metals), then converged the lowest candidates, followed each saddle downhill to both its ends by relaxations in short steps, and gave the vibrations, by differences of its forces. Its basis is def2-SVP on H to F, and def2-TZVP on heavier atoms without the main groups' f functions, with diffuse functions on N, chalcogens and halogens. Every structure, vibration and energy here is from DFT or beyond. ", "energies": "Final energies are single points by PySCF, in the def2-TZVPD basis with density fitting, in SMD's continuum of water at 25 °C, with SMD18's radii for Br and I and at least 2 Å for each metal. Elements past Kr have def2's scalar-relativistic core potentials, and there is no other relativity, no spin–orbit coupling and no counterpoise correction. The second continuum is C-PCM, with 1.2 times the van der Waals radii (1.32 Å for H, and at least 2.4 Å for metals) and no surface tensions. The values in a vacuum are on the same structures. There most ions with two or more negative charges don't bind their last electrons, which only the basis holds in. CCSD(T) is a composite estimate of its basis limit in a vacuum, with ωB97M-V's solvation energy added: Hartree–Fock in quadruple zeta, MP2's correlation extrapolated from triple and quadruple zeta (both by PySCF), and Psi4's DLPNO-CCSD(T) less its local MP2 in triple zeta, with its normal cut-offs, but for a tight one on pairs and looser ones on triples. The bases are jun-cc-pV(n+d)Z for H, B to F and Al to Cl, cc-pwCVnZ for the d block, and aug-cc-pwCVnZ less its highest diffuse shell for the heavier p block, with core potentials from Cu on. The d block's outer cores and the heavier p block's d shells are correlated, and other cores are frozen. On 14 small reactions of ours, the local approximation was 0.014 eV (0.6% of their mean size) from canonical CCSD(T) on average, and at most 0.04 eV (3%), and bound every complex a little too weakly.", "charges_and_bond_orders": "Charges, Wiberg's bond orders (both in intrinsic atomic orbitals) and frontier levels are ωB97M-V's in SMD. Atoms are numbered by their lines in that point's own structure, and angles are in degrees.", "free_energies": "A free energy adds to each method's energy the zero-point and thermal terms of a rigid rotor and harmonic oscillator, with Grimme's free-rotor entropy for soft modes, at 1 mol/L. Each state is the lowest arrangement that was found for it, with no symmetry number or entropy of conformers, so values are for one bond. Changes of conformer and of hydrogen bonds, the moves of protons away from an intermediate's centre or within the reactants' and products' complexes, and a metal's uptake of water are all taken to be fast.", "barriers_and_rates": "The barrier is the largest rise in free energy along the path, from the separate reactants, their complex, or any intermediate that is reached before that rise's top. B3LYP-D4, with estimated thermal terms, judges which minima off the path are so reached. But where such a minimum seemed deep enough to raise the barrier, and its way in lay within about 30 kJ/mol of that top, ωB97M-V at 25 °C settles it for all methods. Every method's barrier is along the path that is lowest by ωB97M-V, which needn't be its own lowest. Rates are Eyring's, with no tunnelling or recrossing. The continuum is that of pure water at 25 °C at every temperature, which is a rough stand-in for a hot or concentrated bath, and its own entropy is counted in the energy. Bringing molecules together costs a gas's entropy here, so a barrier from the separate reactants probably grows too fast with temperature, by roughly 15 kJ/mol in 100 K, and these rates give no reliable activation energy."}, "known_errors": "These calculations missed their check against measurements, in every method. On 31 measured rates of molecules in water, ωB97M-V's barriers are 13 kJ/mol (17%) off on average, which is over a hundredfold in rate. It orders 49 of 53 clearly different pairs of molecules' rates rightly, but its differences are about as far off as the measured ones are large. Against 19 etch rates of Si, Ge and their compounds, each taken as one site's barrier, it's 27 kJ/mol (30%) off, and orders only 16 of 21 clear pairs rightly, so it doesn't predict selectivities. Its 22 activation energies are 30 kJ/mol (51%) too low on average. No molecule tested an oxidation, fluoride's attack on Si, or any bond of Si or Ge but Si–O, and nothing tested HfO₂, ZrO₂, a low-k film or any III–V compound but AlN. For Si–O bonds, ωB97M-V's barriers are 13 kJ/mol (19%) too high on average for four methylsiloxanes with H₃O⁺ and OH⁻, but 30 (30%) too low against six etch rates of silica. Water's own path also runs in such a bath, so a barrier above water's doesn't mean that this etchant slows the step. In our own tests, three new searches in place of the one, with an earlier and less thorough way of following them up, moved 102 barriers by 4 kJ/mol (6%) on average, 13 of them by over 10, and by at most 26. Converging and vibrating the structures again in a triple-zeta basis on every atom moved 21 smaller cases' barriers by 1.2 kJ/mol (1.4%) on average, and by at most 4. The forces leave out the grid's response. Adding it, on a finer grid, moved 34 structures' free energies by 0.3 kJ/mol on average (0.4% of a typical barrier), and by at most 3.", "separate_reactants": {"about": "The zero of every level is the cluster alone at 1 mol/L, and the etchant together with its waters at 1 mol/L, each in the continuum.", "cluster": {"centre": "Si6", "centre's_charge": 2.1, "centre's_neighbours": [{"atoms": "Si6–O5", "group": "O(Si), which leaves", "length_ang": 1.592, "bond_order": 0.76, "charge": -1.03, "hydrogen_bonds_accepted": 0}, {"atoms": "Si6–O7", "group": "OH", "length_ang": 1.607, "bond_order": 0.8, "charge": -0.91, "hydrogen_bonds_accepted": 0, "angle_from_the_leaving_atom": 111}, {"atoms": "Si6–F8", "group": "F", "length_ang": 1.597, "bond_order": 0.64, "charge": -0.58, "hydrogen_bonds_accepted": 0, "angle_from_the_leaving_atom": 110}, {"atoms": "Si6–F9", "group": "F", "length_ang": 1.595, "bond_order": 0.65, "charge": -0.57, "hydrogen_bonds_accepted": 0, "angle_from_the_leaving_atom": 109}], "highest_filled_eV": -11.676, "lowest_empty_eV": 0.455}, "etchant_with_its_waters": {"molecules": "NH₃ + 4 H₂O", "highest_filled_eV": -10.638, "imaginary_modes_counted_as_real_per_cm": ["34i"]}}, "mechanism": "associative: the centre takes a new group, and the bond breaks afterwards", "lowest_path_found": [{"point": "the reactants' complex", "molecules": "Si₂H₃O₅F₂⁻ + NH₄⁺ + 4 H₂O", "free_energy_at_25_C_kJ_per_mol": {"ωB97M-V": -13.6, "PBE0-D3(BJ)": -24.6, "r²SCAN-D4": -28.0, "LC-ωPBE-D3(BJ)": -14.4, "ωB97M-V in C-PCM": -12.8}, "energy_without_thermal_terms_by_ωB97M-V_kJ_per_mol": -96.7, "centre": "Si6", "centre's_charge": 1.99, "centre's_neighbours": [{"atoms": "Si6–O5", "group": "O(Si), which leaves", "length_ang": 1.623, "bond_order": 0.71, "charge": -1.03, "hydrogen_bonds_accepted": 0}, {"atoms": "Si6–O7", "group": "O", "length_ang": 1.563, "bond_order": 1.03, "charge": -1.08, "hydrogen_bonds_accepted": 2, "angle_from_the_leaving_atom": 117}, {"atoms": "Si6–F8", "group": "F", "length_ang": 1.625, "bond_order": 0.59, "charge": -0.59, "hydrogen_bonds_accepted": 1, "angle_from_the_leaving_atom": 105}, {"atoms": "Si6–F9", "group": "F", "length_ang": 1.614, "bond_order": 0.61, "charge": -0.59, "hydrogen_bonds_accepted": 0, "angle_from_the_leaving_atom": 105}]}, {"point": "saddle 1", "what": "Between the two ends of its descents, Si6–O12 forms and H24 moves from O12 to O1.", "unstable_mode_per_cm": "708i", "that_mode_mostly_changes": ["O1–H24", "O12–H24"], "free_energy_at_25_C_kJ_per_mol": {"ωB97M-V": 14.0, "PBE0-D3(BJ)": 7.8, "r²SCAN-D4": -2.3, "LC-ωPBE-D3(BJ)": 9.3, "ωB97M-V in C-PCM": 16.7}, "energy_without_thermal_terms_by_ωB97M-V_kJ_per_mol": -62.6, "centre": "Si6", "centre's_charge": 1.97, "centre's_neighbours": [{"atoms": "Si6–O5", "group": "O(Si), which leaves", "length_ang": 1.66, "bond_order": 0.68, "charge": -1.03, "hydrogen_bonds_accepted": 0}, {"atoms": "Si6–O7", "group": "OH", "length_ang": 1.653, "bond_order": 0.73, "charge": -0.92, "hydrogen_bonds_accepted": 1, "angle_from_the_leaving_atom": 118}, {"atoms": "Si6–F8", "group": "F", "length_ang": 1.683, "bond_order": 0.53, "charge": -0.64, "hydrogen_bonds_accepted": 0, "angle_from_the_leaving_atom": 93}, {"atoms": "Si6–F9", "group": "F", "length_ang": 1.642, "bond_order": 0.59, "charge": -0.6, "hydrogen_bonds_accepted": 0, "angle_from_the_leaving_atom": 118}, {"atoms": "Si6–O12", "group": "OH₂", "length_ang": 1.887, "bond_order": 0.43, "charge": -0.79, "hydrogen_bonds_accepted": 0, "angle_from_the_leaving_atom": 91}], "other_changing_bonds": [{"atoms": "O1–H24", "length_ang": 1.241, "bond_order": 0.39}, {"atoms": "O12–H24", "length_ang": 1.186, "bond_order": 0.44}]}, {"point": "intermediate 1", "what": "an adduct", "molecules": "Si₂H₅O₆F₂⁻ + NH₄⁺ + 3 H₂O", "free_energy_at_25_C_kJ_per_mol": {"ωB97M-V": -32.3, "PBE0-D3(BJ)": -31.3, "r²SCAN-D4": -37.5, "LC-ωPBE-D3(BJ)": -32.3, "ωB97M-V in C-PCM": -28.3}, "energy_without_thermal_terms_by_ωB97M-V_kJ_per_mol": -118.2, "centre": "Si6", "centre's_charge": 1.95, "centre's_neighbours": [{"atoms": "Si6–O5", "group": "O(Si), which leaves", "length_ang": 1.662, "bond_order": 0.67, "charge": -1.03, "hydrogen_bonds_accepted": 0}, {"atoms": "Si6–O7", "group": "OH", "length_ang": 1.682, "bond_order": 0.69, "charge": -0.89, "hydrogen_bonds_accepted": 1, "angle_from_the_leaving_atom": 118}, {"atoms": "Si6–F8", "group": "F", "length_ang": 1.716, "bond_order": 0.49, "charge": -0.66, "hydrogen_bonds_accepted": 0, "angle_from_the_leaving_atom": 92}, {"atoms": "Si6–F9", "group": "F", "length_ang": 1.731, "bond_order": 0.46, "charge": -0.63, "hydrogen_bonds_accepted": 1, "angle_from_the_leaving_atom": 92}, {"atoms": "Si6–O10", "group": "OH", "length_ang": 1.683, "bond_order": 0.68, "charge": -0.89, "hydrogen_bonds_accepted": 1, "angle_from_the_leaving_atom": 118}]}, {"point": "saddle 2", "what": "Between the two ends of its descents, Si6–O5 breaks.", "unstable_mode_per_cm": "53i", "that_mode_mostly_changes": ["O5–Si6"], "free_energy_at_25_C_kJ_per_mol": {"ωB97M-V": 24.4, "PBE0-D3(BJ)": 21.6, "r²SCAN-D4": 11.8, "LC-ωPBE-D3(BJ)": 25.3, "ωB97M-V in C-PCM": 26.4}, "energy_without_thermal_terms_by_ωB97M-V_kJ_per_mol": -52.3, "centre": "Si6", "centre's_charge": 2.01, "centre's_neighbours": [{"atoms": "Si6–O5", "group": "O(Si), which leaves", "length_ang": 2.562, "bond_order": 0.13, "charge": -1.05, "hydrogen_bonds_accepted": 2}, {"atoms": "Si6–O7", "group": "OH", "length_ang": 1.616, "bond_order": 0.8, "charge": -0.92, "hydrogen_bonds_accepted": 0, "angle_from_the_leaving_atom": 82}, {"atoms": "Si6–F8", "group": "F", "length_ang": 1.629, "bond_order": 0.58, "charge": -0.61, "hydrogen_bonds_accepted": 0, "angle_from_the_leaving_atom": 173}, {"atoms": "Si6–F9", "group": "F", "length_ang": 1.61, "bond_order": 0.61, "charge": -0.59, "hydrogen_bonds_accepted": 0, "angle_from_the_leaving_atom": 75}, {"atoms": "Si6–O12", "group": "OH", "length_ang": 1.609, "bond_order": 0.81, "charge": -0.93, "hydrogen_bonds_accepted": 0, "angle_from_the_leaving_atom": 84}]}, {"point": "the products' complex", "molecules": "SiH₄O₄ + SiHO₂F₂⁻ + NH₄⁺ + 3 H₂O", "free_energy_at_25_C_kJ_per_mol": {"ωB97M-V": -2.2, "PBE0-D3(BJ)": -13.0, "r²SCAN-D4": -15.1, "LC-ωPBE-D3(BJ)": -4.6, "ωB97M-V in C-PCM": 2.8}, "energy_without_thermal_terms_by_ωB97M-V_kJ_per_mol": -78.0, "centre": "Si6", "centre's_charge": 1.99, "centre's_neighbours": [{"atoms": "Si6–O5", "group": "OH(Si), which leaves", "length_ang": 3.56, "bond_order": 0, "charge": -0.91, "hydrogen_bonds_accepted": 1}, {"atoms": "Si6–O7", "group": "OH", "length_ang": 1.63, "bond_order": 0.76, "charge": -0.94, "hydrogen_bonds_accepted": 0}, {"atoms": "Si6–F8", "group": "F", "length_ang": 1.617, "bond_order": 0.6, "charge": -0.6, "hydrogen_bonds_accepted": 0}, {"atoms": "Si6–F9", "group": "F", "length_ang": 1.623, "bond_order": 0.6, "charge": -0.6, "hydrogen_bonds_accepted": 0}, {"atoms": "Si6–O14", "group": "O", "length_ang": 1.57, "bond_order": 0.99, "charge": -1.09, "hydrogen_bonds_accepted": 2}], "imaginary_modes_counted_as_real_per_cm": ["5i"]}], "barrier": {"at_25_C_kJ_per_mol": {"ωB97M-V": 56.7, "PBE0-D3(BJ)": 53.0, "r²SCAN-D4": 49.3, "LC-ωPBE-D3(BJ)": 57.7, "ωB97M-V in C-PCM": 54.7}, "range_over_the_methods_kJ_per_mol": 8.4, "that_range_as_percent_of_ωB97M-V's_barrier": 15, "by_ωB97M-V_it_runs": "from intermediate 1 to saddle 2", "its_parts_by_ωB97M-V_kJ_per_mol": {"energy_in_a_vacuum": 58.9, "the_continuum": 7.0, "zero_point_energy": -7.3, "thermal_enthalpy": -0.2, "minus_T_times_entropy": -1.7}, "the_same_rise_by_the_structures'_B3LYP-D4_kJ_per_mol": 48.8}, "rates": [{"celsius": 25, "barrier_by_ωB97M-V_kJ_per_mol": 56.7, "log10_of_the_rate_per_second_with_1_mol_per_L_of_etchant": {"ωB97M-V": 2.9, "PBE0-D3(BJ)": 3.5, "r²SCAN-D4": 4.2, "LC-ωPBE-D3(BJ)": 2.7, "ωB97M-V in C-PCM": 3.2}, "log10_of_the_dilute_rate_constant_from_the_separate_reactants_by_ωB97M-V_L_per_mol_s": 8.5}, {"celsius": 80, "barrier_by_ωB97M-V_kJ_per_mol": 56.5, "log10_of_the_rate_per_second_with_1_mol_per_L_of_etchant": {"ωB97M-V": 4.5, "PBE0-D3(BJ)": 5.1, "r²SCAN-D4": 5.6, "LC-ωPBE-D3(BJ)": 4.4, "ωB97M-V in C-PCM": 4.8}}], "net_reaction": {"about": "That bond's reaction with the neutral reagent, between separate molecules in the continuum with no explicit water, each at 1 mol/L but for water, which is pure. Against eight measured equilibria, ωB97M-V's net reactions are 28 kJ/mol (109%) too favourable for the four in which HF replaces a borate's OH, and 6 (47%) off on average for the rest.", "smiles": "O + O[Si](O)(O)O[Si](O)(F)F >> O[Si](O)(F)F + O[Si](O)(O)O", "free_energy_at_25_C_kJ_per_mol": {"ωB97M-V": -2.6, "PBE0-D3(BJ)": -2.1, "r²SCAN-D4": -2.9, "LC-ωPBE-D3(BJ)": -0.9, "CCSD(T)": -0.2, "ωB97M-V in C-PCM": -1.6}, "energy_without_thermal_terms_by_ωB97M-V_kJ_per_mol": 17.3}, "other_saddles_or_held_points": {"about": "These are the structures' own B3LYP-D4 energies, with no thermal terms, above the reactants' complex. None is on the paths above.", "list": [{"between": ["the products' complex", "an adduct"], "is_a_saddle": true, "energy_kJ_per_mol": 73.1, "changing_bonds_ang": ["O–Si 2.24"]}, {"between": ["intermediate 1", "an adduct"], "is_a_saddle": true, "energy_kJ_per_mol": 74.5, "changing_bonds_ang": ["O–H 1.57", "O–H 1.25", "O–H 1.03", "O–H 1.17", "O–H 1.55", "O–H 1.02"]}]}, "starts_in_the_search": 10560, "series": ["Si–OSi(OH)₃, with OH or F on the centre, in which what changes is the number of F groups on the centre", "M(OH)F₂–OM(OH)₃, in which what changes is the element M", "Si(OH)F₂–OSi(OH)₃ with each etchant"], "structures_ang": {"the separate cluster": ["O -1.873 1.685 -0.777", "Si -0.954 0.345 -0.823", "O -0.607 0.201 -2.406", "O -1.655 -0.974 -0.166", "O 0.406 0.544 0.062", "Si 1.476 0.082 1.145", "O 1.828 -1.475 0.961", "F 0.938 0.383 2.619", "F 2.775 0.997 1.005", "H -2.226 1.993 0.071", "H -0.064 -0.541 -2.711", "H -2.493 -1.302 -0.526", "H 2.450 -1.937 1.546"], "the reactants' complex": ["O -2.277 -1.963 -0.860", "Si -2.576 -0.481 -0.264", "O -4.206 -0.372 -0.287", "O -1.965 -0.321 1.242", "O -1.926 0.689 -1.209", "Si -0.566 1.286 -1.865", "O 0.665 0.327 -1.960", "F -0.233 2.628 -1.011", "F -1.022 1.906 -3.284", "O 0.411 -2.166 -1.157", "N 2.873 0.777 -0.491", "O 1.801 0.298 2.083", "O 0.372 -1.942 1.617", "O -0.490 1.803 1.862", "H -1.321 -2.178 -1.019", "H -4.629 0.376 0.160", "H -1.461 0.513 1.476", "H -0.377 2.359 1.073", "H 0.572 -1.244 -1.525", "H 0.826 -2.789 -1.771", "H 3.213 1.737 -0.606", "H 2.023 0.615 -1.114", "H 3.625 0.129 -0.743", "H 2.322 0.244 2.898", "H 2.595 0.622 0.504", "H -0.503 -1.502 1.622", "H 1.350 -0.584 1.978", "H 0.520 -2.130 0.663", "H 0.385 1.362 1.990"], "saddle 1": ["O -0.948 -0.278 -0.374", "Si -1.016 1.313 -0.688", "O -0.166 1.771 -2.011", "O -2.579 1.740 -0.936", "O -0.396 2.061 0.638", "Si 0.634 1.631 1.866", "O 2.128 1.045 1.472", "F 1.232 3.196 2.026", "F 0.073 1.701 3.408", "O 2.706 -1.593 1.051", "N -3.021 -1.934 -0.794", "O -0.046 -0.129 1.857", "O 1.288 -1.518 -1.295", "O 2.428 1.047 -1.440", "H -2.716 -2.911 -0.723", "H 0.810 1.622 -1.922", "H -2.773 2.613 -1.309", "H 2.250 0.065 1.412", "H 2.200 -1.709 0.211", "H 2.301 -2.214 1.675", "H -2.195 -1.277 -0.627", "H -3.412 -1.774 -1.730", "H -3.753 -1.762 -0.095", "H -0.523 -0.341 0.791", "H -0.727 -0.288 2.528", "H 1.136 -2.215 -1.951", "H 0.398 -1.152 -1.055", "H 2.201 0.094 -1.511", "H 2.484 1.196 -0.475"], "intermediate 1": ["O -1.054 1.315 2.274", "Si -0.065 0.076 1.897", "O 0.318 -0.802 3.229", "O 1.413 0.623 1.439", "O -0.742 -0.892 0.784", "Si -1.421 -0.896 -0.733", "O -0.445 -1.294 -2.043", "F -1.900 -2.535 -0.565", "F -0.990 0.759 -1.002", "O -3.027 -0.414 -0.876", "N 2.220 -0.350 -2.010", "O -3.414 1.568 1.002", "O 1.311 2.133 -0.820", "O 3.144 -1.322 0.493", "H -1.934 1.404 1.817", "H -0.400 -1.243 3.707", "H 1.447 1.256 0.678", "H -0.454 -2.240 -2.252", "H -3.391 0.872 0.303", "H -3.657 -1.144 -0.789", "H 2.673 -0.784 -1.175", "H 2.769 -0.534 -2.855", "H 1.253 -0.732 -2.113", "H 2.608 -0.633 0.952", "H -4.159 1.328 1.574", "H 2.147 0.667 -1.843", "H 1.300 3.102 -0.805", "H 0.392 1.849 -1.013", "H 4.062 -1.140 0.744"], "saddle 2": ["O -2.300 0.209 0.989", "Si -1.436 0.052 -0.427", "O -1.636 1.416 -1.351", "O -2.063 -1.159 -1.336", "O 0.073 -0.093 0.043", "Si 1.129 1.016 2.097", "O -0.309 0.671 2.748", "F 1.904 1.559 3.423", "F 2.071 -0.253 1.789", "O 0.745 2.728 -1.470", "N 2.127 0.134 -1.583", "O 1.351 2.264 1.106", "O -1.755 -3.611 -0.225", "O 0.648 -2.664 0.609", "H -3.233 0.467 0.979", "H -2.355 1.450 -1.999", "H -2.034 -2.074 -0.953", "H -1.088 0.485 2.171", "H 0.676 3.685 -1.607", "H -0.171 2.375 -1.569", "H 3.007 -0.020 -1.081", "H 1.279 -0.025 -0.926", "H 2.080 1.111 -1.902", "H 1.067 2.338 0.159", "H 2.088 -0.493 -2.391", "H -0.878 -3.378 0.179", "H -2.349 -3.763 0.526", "H 0.878 -2.737 1.547", "H 0.481 -1.692 0.456"], "the products' complex": ["O -2.770 1.344 1.703", "Si -1.637 0.517 0.857", "O -1.807 -1.089 1.092", "O -0.202 1.072 1.391", "O -1.834 0.851 -0.744", "Si 1.273 2.362 -1.607", "O -0.278 2.827 -1.791", "F 2.104 3.748 -1.597", "F 1.755 1.710 -3.013", "O -0.982 -1.058 -2.450", "N 1.447 -1.283 -0.865", "O 1.252 -0.335 3.256", "O 0.516 -2.369 1.628", "O 1.593 1.414 -0.397", "H -3.701 1.102 1.592", "H -1.002 -1.632 1.293", "H 0.533 1.238 0.694", "H -0.948 2.190 -1.438", "H -1.558 -1.835 -2.533", "H -0.863 -0.733 -3.357", "H 2.279 -1.700 -1.291", "H 0.643 -1.361 -1.514", "H 1.218 -1.776 0.020", "H 0.831 -0.300 4.129", "H 0.706 0.256 2.682", "H 0.555 -3.271 1.980", "H 0.858 -1.770 2.341", "H 1.608 -0.256 -0.672", "H -1.590 0.135 -1.388"]}, "run_times": ["search by a learned potential (OrbMol-v2) plus a model of solvation (29 atoms): 793 s on 32 vCPUs (AMD EPYC).", "convergence of saddles, with the descents to their ends, by B3LYP-D4 in C-PCM water, in PySCF, 4 runs (29 atoms): 654 to 1,184 s each on 16 vCPUs (AMD EPYC).", "relaxation of the lowest candidates by B3LYP-D4 in C-PCM water, in PySCF, 3 runs (29 atoms): 434 to 458 s each on 16 vCPUs (AMD EPYC).", "vibrations by B3LYP-D4 in C-PCM water, in PySCF, 5 runs (29 atoms): 587 to 1,044 s each on 32 vCPUs (AMD EPYC, Intel Xeon).", "def2-TZVPD single points in PySCF, in four functionals in SMD water, and in ωB97M-V also in C-PCM and a vacuum, 7 runs (29 atoms): 724 to 954 s each on 8 vCPUs (AMD EPYC, Intel Xeon).", "search by a learned potential (OrbMol-v2) plus a model of solvation, 2 runs (13 to 16 atoms): 153 to 433 s each on 16 vCPUs (AMD EPYC).", "relaxation of the lowest candidates by B3LYP-D4 in C-PCM water, in PySCF, 5 runs (3 to 16 atoms): 17 to 459 s each on 4 vCPUs (AMD EPYC).", "vibrations by B3LYP-D4 in C-PCM water, in PySCF (13 atoms): 144 s on 16 vCPUs (AMD EPYC).", "vibrations by B3LYP-D4 in C-PCM water, in PySCF, 4 runs (3 to 16 atoms): 7 to 267 s each on 4 vCPUs (AMD EPYC).", "search by a learned potential (OrbMol-v2) plus a model of solvation, 3 runs (3 to 9 atoms): 10 to 208 s each on 4 vCPUs (AMD EPYC).", "def2-TZVPD single points in PySCF, in four functionals in SMD water, and in ωB97M-V also in C-PCM and a vacuum, 5 runs (3 to 16 atoms): 18 to 222 s each on 4 vCPUs (AMD EPYC, Intel Xeon)."]}